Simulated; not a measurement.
{"material": "amorphous SiO₂/largely crystalline HfO₂ with an oxide layer of 75% Li and 25% Pr", "family": "dipole layers between amorphous silica and largely crystalline hafnia", "design": {"dopant": "Pr", "codopant": "Li", "share": 75}, "added_cations_1e14_per_cm2": {"Li": 5.44, "Pr": 1.81}, "method": "Learned potentials made this structure. NEP89 quenched the two films, and PET-MAD relaxed them, and then, with every mass set to 25 u, melted the middle of the stack at 5000 K, held it at 3200 K for 4.5 ps, cooled it to 1400 K in 9 ps and then to 100 K, and relaxed it. r²SCAN in our DFT code at 500 eV (PAW, Γ point, dipole correction) then relaxed it for up to 12 steps, towards 0.12 eV/Å. Atoms tagged 0 stayed where the potentials put them, and those tagged 2 moved as one body. The undoped stacks' and crystalline oxides' values were calculated beforehand in our DFT code, with the same PAW files. A threshold shift is the vacuum step of a blank, which is the same stack with a layer of HfO₂, less this stack's. The learned potential is poor for open 4f shells, so it melted La in place of Pr, and only the DFT relaxation tells the two apart. There Pr is trivalent, with its 4f electrons held in the core, so their levels are left out of the gap.", "check_against_measurements": "This method missed its check: for six elements, differences between mean shifts were 0.32 V off, where 0.25 was allowed and predicting no change gives 0.44. That supports a large change's direction, and not its size. The other quantities are unchecked. No measured shift was compared for Li. No measured shift was compared for Pr.", "limits": "There is no silicon channel, gate metal or fixed charge, and the layer was put at the interface by hand. The potentials have no explicit long-range electrostatics. PET-MAD's energies favour large dipoles more than r²SCAN's do, so it probably exaggerates differences between layers. The slab's free faces can set its gap. The melt's height is fixed by an assumed volume for each oxide, which the added thickness mostly repeats.", "note": "This is one small glass. Its step scatters from glass to glass by 0.6 to 1.2 V, depending on the layer, so only the mean of many is a prediction. A state's shares are as our DFT code divides it among the atoms, and another division would give other shares.", "caution": "Some of these results are doubtful; see the notes after them.", "zero_of_the_shifts": "The blank only adds HfO₂ to HfO₂, which should shift nothing, yet its vacuum step lies 0.26 ± 0.05 V from that of the stack with no layer, for an unknown cause. So the zero of these shifts is unsure by about that much, and those from the blank were mostly more negative than the measured ones.", "threshold_shift_of_all_cells_V": {"mean": -0.906, "standard_error": 0.068, "cells": 128, "mean_from_the_stack_with_no_layer": -0.641}, "r2SCAN": {"vacuum_step_hafnia_less_silica_eV": -1.153, "slab_gap_eV": 4.51, "highest_filled_state_shares": {"O": 0.95, "Si": 0.0, "Hf": 0.05, "Li": 0.0, "Pr": 0.0}, "lowest_empty_state_shares": {"O": 0.39, "Si": 0.0, "Hf": 0.6, "Li": 0.0, "Pr": 0.0}, "threshold_shift_V": -0.391, "largest_force_left_eV_per_angstrom": 0.083, "dopants": {"Li": {"effective_coordination_number": 3.29, "oxygen_bond_angstrom": 1.964, "share_of_its_oxygens_on_Si": 0.68, "share_of_its_oxygens_on_Hf": 0.68}, "Pr": {"effective_coordination_number": 7.08, "oxygen_bond_angstrom": 2.505, "share_of_its_oxygens_on_Si": 0.56, "share_of_its_oxygens_on_Hf": 0.56}}, "Si_O_Si_bridges": 40, "oxygens_on_one_Si": 16, "O_O_bonds": 0}, "structure_from_the_learned_potentials": {"cell_angstrom": [10.5, 10.5, 28.0], "elements": "O Si Si Si O O O Si O O O O O O O Si O O Si Si O O Si O O Si O O Si O Si O Si O Si O O O Si O O O O O Si Si O O O Si O O O O Si O O Si O O O O O Si O Si O Si Si Si O O O O O Hf O Hf O O Hf Hf Hf Hf Hf O O O Hf O O O O Hf O Hf O O O O O O O O O O O O O Hf O Hf Hf O Hf Hf O O O O Hf Hf O O O Hf O O Hf O Hf Hf Hf O O O Hf O O O O Hf O O O Li O O Li Li Li Pr O Pr O O Li Li", "tags": "11101010011010101100010010001110100001111110111101101010100001010011101011112111111121212122222122121222122212212221111121112221112222112212212111111111111111", "positions_angstrom": [[0.99, 1.201, 12.332], [6.247, 10.067, 10.097], [2.198, 0.742, 11.372], [6.634, 8.382, 7.476], [5.416, 3.148, 11.078], [3.826, 2.789, 8.791], [5.428, 0.897, 9.717], [9.465, 2.589, 8.244], [0.504, 2.255, 7.78], [9.349, 10.232, 12.843], [8.868, 7.502, 14.812], [0.215, 10.23, 7.738], [7.592, 10.415, 10.942], [9.564, 5.928, 6.057], [5.241, 9.234, 11.08], [0.152, 10.073, 6.102], [0.043, 4.044, 11.676], [7.922, 4.274, 11.1], [8.408, 1.641, 5.807], [4.251, 2.934, 7.252], [5.741, 6.997, 7.478], [1.791, 0.848, 15.604], [5.97, 5.375, 7.399], [7.142, 5.053, 6.335], [8.134, 6.5, 9.929], [5.689, 0.572, 6.069], [8.088, 7.968, 6.933], [10.138, 7.206, 8.367], [10.002, 1.226, 12.888], [4.76, 5.195, 15.68], [6.99, 5.359, 10.272], [8.391, 1.663, 7.442], [4.538, 2.212, 10.139], [6.766, 9.087, 8.918], [2.854, 0.858, 6.115], [1.548, 0.157, 5.443], [4.211, 0.313, 5.399], [1.419, 0.536, 9.943], [9.63, 7.151, 9.905], [0.797, 6.198, 15.49], [5.824, 5.874, 11.224], [8.858, 2.174, 12.244], [2.304, 5.356, 12.255], [4.683, 4.481, 6.952], [8.49, 9.308, 11.761], [4.69, 9.784, 12.562], [4.966, 8.492, 13.528], [9.395, 2.441, 9.826], [3.076, 2.492, 6.19], [9.208, 3.332, 11.156], [0.337, 6.333, 10.592], [6.43, 4.784, 8.835], [9.482, 8.577, 10.704], [9.149, 4.119, 7.848], [10.48, 7.16, 14.465], [2.651, 0.53, 7.725], [3.066, 10.102, 12.223], [9.586, 7.378, 6.834], [9.504, 0.503, 5.409], [8.792, 3.213, 5.408], [6.974, 1.133, 5.219], [3.26, 1.915, 11.119], [6.045, 9.573, 6.564], [3.092, 1.867, 15.431], [5.433, 1.809, 7.106], [8.686, 4.574, 6.354], [7.549, 8.289, 12.564], [9.272, 2.701, 15.433], [0.76, 5.513, 11.93], [1.196, 0.878, 8.359], [8.152, 1.609, 15.873], [10.424, 8.464, 5.936], [8.188, 2.473, 19.117], [3.137, 3.021, 14.333], [1.18, 2.892, 18.993], [6.773, 7.885, 14.505], [9.987, 1.186, 20.966], [3.198, 3.721, 18.665], [2.888, 2.71, 16.886], [4.741, 7.522, 19.087], [6.157, 1.185, 15.031], [9.654, 3.909, 18.511], [9.74, 9.027, 18.687], [6.493, 8.679, 18.435], [6.487, 4.965, 22.355], [2.659, 5.349, 17.56], [4.738, 8.917, 22.719], [4.661, 2.422, 19.161], [4.738, 7.549, 21.249], [10.102, 0.368, 17.804], [2.982, 3.714, 20.769], [6.486, 6.433, 20.96], [9.99, 3.714, 20.772], [9.986, 4.963, 22.358], [2.984, 1.185, 20.964], [6.682, 4.352, 15.497], [4.734, 3.668, 22.719], [1.239, 8.914, 22.721], [3.018, 7.9, 17.03], [9.986, 6.433, 20.964], [5.992, 2.705, 16.668], [1.239, 3.667, 22.731], [1.236, 0.856, 22.781], [8.236, 0.86, 22.78], [7.969, 9.78, 17.745], [8.233, 6.112, 22.778], [6.494, 3.712, 20.772], [4.738, 0.858, 22.773], [6.229, 2.993, 14.048], [4.737, 2.299, 21.248], [6.494, 8.962, 20.766], [1.203, 1.439, 17.488], [1.236, 7.548, 21.246], [1.235, 6.11, 22.779], [8.237, 7.55, 21.247], [1.164, 6.794, 17.379], [4.984, 4.865, 18.487], [2.226, 0.236, 18.537], [7.073, 9.847, 15.016], [0.676, 8.603, 14.349], [9.987, 10.21, 22.352], [3.284, 9.132, 18.67], [1.238, 8.007, 19.121], [6.723, 5.89, 14.142], [2.988, 6.434, 20.964], [6.489, 10.214, 22.351], [9.989, 8.963, 20.765], [8.245, 7.729, 19.182], [6.391, 3.368, 18.531], [6.121, 7.592, 16.645], [1.236, 2.301, 21.255], [8.239, 2.303, 21.253], [2.986, 10.21, 22.35], [8.242, 3.668, 22.73], [10.304, 8.258, 16.987], [7.804, 4.486, 17.492], [2.986, 4.962, 22.356], [6.49, 1.184, 20.961], [8.678, 4.044, 14.818], [4.738, 6.11, 22.781], [8.24, 8.917, 22.722], [4.488, 6.418, 17.238], [2.986, 8.962, 20.764], [5.027, 9.992, 18.333], [5.52, 0.593, 13.033], [2.218, 9.538, 14.761], [10.141, 1.748, 14.409], [10.23, 2.974, 16.745], [8.318, 1.078, 17.785], [8.54, 5.52, 13.568], [5.928, 7.584, 11.747], [4.404, 4.476, 12.755], [10.335, 6.235, 13.096], [9.396, 9.85, 15.509], [4.297, 0.802, 15.493], [10.454, 5.608, 18.376], [2.794, 4.468, 15.655], [6.582, 2.124, 12.226]]}, "structure_after_r2SCAN": {"cell_angstrom": [10.5, 10.5, 28.0], "elements": "O Si Si Si O O O Si O O O O O O O Si O O Si Si O O Si O O Si O O Si O Si O Si O Si O O O Si O O O O O Si Si O O O Si O O O O Si O O Si O O O O O Si O Si O Si Si Si O O O O O Hf O Hf O O Hf Hf Hf Hf Hf O O O Hf O O O O Hf O Hf O O O O O O O O O O O O O Hf O Hf Hf O Hf Hf O O O O Hf Hf O O O Hf O O Hf O Hf Hf Hf O O O Hf O O O O Hf O O O Li O O Li Li Li Pr O Pr O O Li Li", "tags": "11101010011010101100010010001110100001111110111101101010100001010011101011112111111121212122222122121222122212212221111121112221112222112212212111111111111111", "positions_angstrom": [[0.858, 1.081, 12.323], [6.167, 10.031, 10.088], [2.088, 0.671, 11.362], [6.634, 8.382, 7.476], [5.308, 3.096, 11.133], [3.826, 2.789, 8.791], [5.38, 0.878, 9.711], [9.465, 2.589, 8.244], [0.504, 2.255, 7.78], [9.196, 10.118, 12.876], [8.562, 7.281, 14.754], [0.215, 10.23, 7.738], [7.478, 10.344, 10.989], [9.564, 5.928, 6.057], [5.104, 9.168, 10.982], [0.152, 10.073, 6.102], [0.006, 3.932, 11.629], [7.873, 4.223, 11.119], [8.408, 1.641, 5.807], [4.251, 2.934, 7.252], [5.741, 6.997, 7.478], [1.534, 0.598, 15.533], [5.97, 5.375, 7.399], [7.142, 5.053, 6.335], [8.114, 6.45, 9.919], [5.689, 0.572, 6.069], [8.088, 7.968, 6.933], [10.138, 7.206, 8.367], [9.871, 1.104, 12.882], [4.462, 4.964, 15.598], [6.964, 5.326, 10.285], [8.391, 1.663, 7.442], [4.466, 2.172, 10.155], [6.766, 9.087, 8.918], [2.854, 0.858, 6.115], [1.548, 0.157, 5.443], [4.211, 0.313, 5.399], [1.338, 0.493, 9.927], [9.606, 7.109, 9.905], [0.451, 5.957, 15.442], [5.773, 5.807, 11.219], [8.764, 2.083, 12.218], [2.176, 5.31, 12.36], [4.683, 4.481, 6.952], [8.359, 9.196, 11.767], [4.519, 9.643, 12.472], [4.77, 8.312, 13.387], [9.333, 2.389, 9.81], [3.076, 2.492, 6.19], [9.142, 3.252, 11.152], [0.301, 6.276, 10.598], [6.43, 4.784, 8.835], [9.406, 8.52, 10.724], [9.149, 4.119, 7.848], [10.175, 6.953, 14.425], [2.651, 0.53, 7.725], [2.909, 9.979, 12.166], [9.586, 7.378, 6.834], [9.504, 0.503, 5.409], [8.792, 3.213, 5.408], [6.974, 1.133, 5.219], [3.17, 1.821, 11.093], [6.045, 9.573, 6.564], [2.824, 1.635, 15.363], [5.433, 1.809, 7.106], [8.686, 4.574, 6.354], [7.39, 8.169, 12.524], [9.009, 2.522, 15.385], [0.651, 5.42, 11.941], [1.196, 0.878, 8.359], [7.89, 1.405, 15.757], [10.424, 8.464, 5.936], [7.845, 2.209, 19.054], [2.909, 2.796, 14.278], [0.854, 2.614, 18.938], [6.504, 7.686, 14.449], [9.628, 0.921, 20.901], [2.856, 3.485, 18.599], [2.588, 2.462, 16.827], [4.392, 7.254, 19.018], [5.887, 0.987, 14.969], [9.33, 3.658, 18.485], [9.386, 8.804, 18.616], [6.147, 8.444, 18.368], [6.128, 4.7, 22.29], [2.329, 5.106, 17.481], [4.379, 8.652, 22.654], [4.314, 2.183, 19.094], [4.38, 7.284, 21.184], [9.783, 0.109, 17.624], [2.624, 3.449, 20.704], [6.128, 6.167, 20.895], [9.631, 3.449, 20.707], [9.628, 4.698, 22.292], [2.626, 0.92, 20.898], [6.424, 4.154, 15.495], [4.375, 3.402, 22.654], [0.881, 8.648, 22.656], [2.668, 7.655, 16.964], [9.627, 6.168, 20.899], [5.706, 2.47, 16.61], [0.88, 3.401, 22.666], [0.877, 0.591, 22.716], [7.878, 0.595, 22.715], [7.61, 9.588, 17.73], [7.874, 5.846, 22.713], [6.135, 3.447, 20.706], [4.379, 0.593, 22.708], [5.999, 2.822, 14.023], [4.378, 2.034, 21.183], [6.135, 8.697, 20.7], [0.897, 1.191, 17.405], [0.877, 7.283, 21.181], [0.877, 5.845, 22.713], [7.879, 7.285, 21.182], [0.816, 6.548, 17.322], [4.652, 4.615, 18.399], [1.832, -0.047, 18.491], [6.797, 9.63, 14.979], [0.384, 8.392, 14.344], [9.628, 9.945, 22.287], [2.922, 8.869, 18.613], [0.882, 7.744, 19.064], [6.399, 5.674, 14.079], [2.63, 6.169, 20.899], [6.13, 9.948, 22.286], [9.63, 8.697, 20.7], [7.893, 7.498, 19.115], [6.049, 3.118, 18.482], [5.786, 7.366, 16.566], [0.877, 2.036, 21.19], [7.88, 2.038, 21.188], [2.627, 9.944, 22.285], [7.883, 3.403, 22.665], [9.916, 7.987, 16.944], [7.477, 4.263, 17.467], [2.627, 4.697, 22.29], [6.132, 0.919, 20.896], [8.412, 3.878, 14.797], [4.38, 5.845, 22.716], [7.881, 8.651, 22.657], [4.146, 6.181, 17.167], [2.627, 8.696, 20.699], [4.656, 9.735, 18.315], [5.345, 0.434, 12.983], [1.938, 9.332, 14.664], [9.962, 1.62, 14.403], [9.924, 2.758, 16.726], [8.017, 0.869, 17.685], [8.237, 5.313, 13.466], [5.776, 7.526, 11.644], [4.321, 4.433, 12.811], [10.085, 6.067, 13.035], [9.107, 9.644, 15.444], [4.034, 0.57, 15.423], [10.156, 5.335, 18.343], [2.52, 4.228, 15.557], [6.443, 2.022, 12.236]]}, "notes_on_the_results": {"known_limit": "Where our DFT code holds a lanthanide's 4f shell in the core, it uses pslibrary's PAW files with an added f projector. That projector was set by agreement with VASP, so a repeat in VASP isn't wholly independent. "}, "run_times": ["melt and quench of 2 cells with the learned potential PET-MAD, 64 runs (158 atoms): 2,025 to 6,160 s each on 4 vCPUs (AMD EPYC, Intel Xeon).", "r²SCAN relaxation in our DFT code, 128 runs (158 atoms): 114 to 981 s each on 16 vCPUs (AMD EPYC, Intel Xeon).", "HSE06 single point in our DFT code, 4 runs (158 atoms): 711 to 928 s each on 16 vCPUs (Intel Xeon)."]}